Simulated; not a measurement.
{"formula": "BiCrS2", "space_group": "P2/c", "property": "plasma frequency and Fermi velocity", "method": {"name": "r²SCAN", "program": "The DFT code and BoltzTraP2 26.3.1", "known_error": "In our tests on 28 metals, its plasma frequencies missed the measured ones by 13% in the median and were mostly too high, most of all in the magnets Fe and FeSn, at 1.7 and 2.6 times the measured."}, "notes": ["BoltzTraP2 interpolated the bands from 2308 irreducible k-points. The sums over the Fermi surface are at 300 K, without spin–orbit coupling. The plasma frequency is Drude's, unscreened. All electrons are taken to have one mean free path λ, which isn't calculated. Correlations that make electrons heavier are left out.", "These are the figures of the magnetic order that is given, and can change much with that order.", "The remaining notes are on the crystal's structure and ground state.", "Without a U, r²SCAN can turn an insulating sulfide or selenide with moments into a metal, as r²SCAN did GaV₄S₈ in our tests, though most such metals had no gap in HSE06 either.", "r²SCAN can give a metal moments that are too large, or that the real one lacks, and can choose the wrong order."], "values": {"plasma_frequency_eV": 4.5, "rms_fermi_velocity_1e5_m_per_s": 12.2, "resistivity_times_mean_free_path_1e-16_ohm_m2": 29.7, "lowest_plasma_frequency_eV": 0.77, "highest_plasma_frequency_eV": 5.7, "resistivity_times_mean_free_path_along_best_axis_1e-16_ohm_m2": 18.7, "resistivity_times_mean_free_path_along_worst_axis_1e-16_ohm_m2": 909}, "structure": {"cell": {"a": 8.421, "b": 3.516, "c": 6.125, "beta": 104.18}, "sites": [["Bi", "2e", 0, 0.1932, 0.25], ["Cr", "2f", 0.5, 0.7495, 0.25], ["S", "4g", 0.3437, 0.2464, 0.3646]], "relaxed_in": "r²SCAN", "starting_structure": "a calculated one from the Alexandria database"}, "ground_state": {"method": "r²SCAN", "program": "dft", "energy_above_hull_meV_per_atom": 0, "magnetic_order": "antiferromagnetic"}, "notes_on_the_results": {"notes": ["The plasma frequency is 5.70 eV along c, 5.27 along b and 0.77 normal to the bc plane, with a root mean square of 4.50. On their own k-mesh, these sums have 0.11 states per eV and atom at the Fermi level.", "The resistivity times λ is 18.7 × 10⁻¹⁶ Ω m² along c, 21.6 along b and 909 normal to the bc plane, with a harmonic mean of 29.7.", "The remaining notes are on the crystal's structure and ground state.", "The crystal's relaxation began in space group C2/m with 8 atoms in the primitive cell, and didn't keep that symmetry."]}, "run_times": {"this_property": ["r²SCAN single point with band energies, 12 runs (16 atoms, 288 k-points, spin-polarised): from 55 s (bands at 110 k-points) to 5.9 min (bands at 461 k-points) on 16 vCPUs (Intel Xeon), summing to 24 min.", "BoltzTraP2, band interpolation and Boltzmann transport, 4 runs (16 atoms): from 16 s (14 bands, 846 irreducible k-points) to 41 s (16 bands, 2,308 irreducible k-points) on 4 vCPUs, summing to 96 s.", "Together these used 6.4 vCPU-hours."]}}